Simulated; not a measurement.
{"formula": "Cu4InGa", "space_group": "C2/m", "property": "orbital make-up of the electronic states", "method": {"name": "r²SCAN, with Löwdin's projections of the states", "program": "our DFT code", "known_error": "In our tests on 61 crystals, our DFT code and VASP agreed within 0.05 eV on a centre and 1 point on a share nine times in ten, but another choice of orbitals often changes a share by 10 to 60% of itself, and typically moves a centre by 0.1 eV, or by 0.3 for an early metal's d and 0.7 for a metal's p."}, "notes": ["Our DFT code projects the states on free atoms' orbitals, made orthogonal by Löwdin's method, and our own script averages over energy, so counts and shares are approximate.", "A shell's centre is the mean energy of the middle 80% of its filled states, over all its element's atoms, and its marks are the means around their 10% and 90% points. Its count includes its share of the bonds, so a formally empty shell has one too.", "Energies are from the Fermi level, and states are counted down to −12 eV, or −17 for In 5s, In 5p, Ga 4s and Ga 4p. A shell may have gaps between its marks, so its centre is a mean and needn't be a level. Weight in a distant band can pull a mark far out, and the centre too.", "Densities of states are of both spins, and are converged to about 5%, except beside narrow peaks and in dips. Those at the Fermi level are averaged over about 0.1 eV, so beside a steep edge they take in its tail.", "The rest of the states lies in shells that aren't named, such as most elements' outer s, or in no orbital, as between the atoms. Most metals' empty p shells aren't projected on, so their neighbours' counts and shares take in part of that weight.", "These states are calculated without spin–orbit coupling, which would split In 5p."], "values": {"filled_shells": {"Cu 3d": {"electrons_per_atom": 9.7, "centre_eV": -3.25, "lower_mark_eV": -4.5, "upper_mark_eV": -2.2}, "In 5s": {"electrons_per_atom": 1.2, "centre_eV": -6.09, "lower_mark_eV": -9.3, "upper_mark_eV": -1.3}, "In 5p": {"electrons_per_atom": 2.5, "centre_eV": -3.68, "lower_mark_eV": -7.9, "upper_mark_eV": -0.5}, "Ga 4s": {"electrons_per_atom": 1.3, "centre_eV": -6.52, "lower_mark_eV": -9.5, "upper_mark_eV": -1.2}, "Ga 4p": {"electrons_per_atom": 2.5, "centre_eV": -3.74, "lower_mark_eV": -7.5, "upper_mark_eV": -0.6}}, "states_at_the_fermi_level_per_eV_per_atom": 0.28, "mean_states_per_eV_per_atom_in_ranges_from_the_fermi_level": {"−1.5 to 0 eV": 0.39, "−0.3 to 0 eV": 0.31, "0 to 0.3 eV": 0.25, "0 to 1.5 eV": 0.21}, "shares_at_the_fermi_level_percent": {"Ga 4p": 24, "In 5p": 23, "Cu 3d": 22, "Ga 4s": 5, "In 5s": 4, "the rest": 20}, "states_at_the_fermi_level_per_eV_per_atom_of_its_element": {"Cu 3d": 0.095, "In 5s": 0.074, "In 5p": 0.4, "Ga 4s": 0.089, "Ga 4p": 0.41}}, "structure": {"cell": {"a": 8.485, "b": 4.153, "c": 4.87, "beta": 93.99}, "sites": [["Cu", "4i", 0.1894, 0, 0.5847], ["Cu", "4i", 0.3084, 0, 0.1079], ["In", "2a", 0, 0, 0], ["Ga", "2d", 0, 0.5, 0.5]], "relaxed_in": "r²SCAN", "starting_structure": "a calculated one from the Alexandria database"}, "ground_state": {"method": "r²SCAN", "program": "our DFT code", "energy_above_hull_meV_per_atom": 85, "magnetic_order": "none"}, "notes_on_the_results": {"notes": ["Within 1.5 eV of the Fermi level the density of states, per eV and atom and averaged over about 0.1 eV, is highest (0.45) at the lower end of that range. Within 1.5 eV of the Fermi level it is lowest (0.17) at +1.05 eV."]}, "run_times": {"this_property": ["Our DFT code, r²SCAN single point with density of states (6 atoms, 700 k-points, 4,536-point k-mesh for the density of states): 52 s on 16 vCPUs (Intel Xeon)."]}}